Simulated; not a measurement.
{"formula": "Zr4Fe", "space_group": "I4/m", "property": "electric field gradients and quadrupole couplings", "method": {"name": "r²SCAN", "program": "dft", "known_error": "In our tests on 74 crystals, none a known magnet or with a U, 83 quadrupole couplings lay typically 10% from the measured ones, but small ones can be far off, and in four salts with nearly degenerate d orbitals Fe's Mössbauer splittings were mostly 1.6 to 3 times too large."}, "notes": ["The gradients are for atoms at rest. Vzz is the tensor's principal value of largest size. A coupling is the size of eQVzz/h, for the isotope's tabulated quadrupole moment Q (Stone, IAEA, INDC(NDS)-0833, 2021).", "The gradients are those of the magnetic state, whose order, uneven filling of the orbitals or slight distortion can give a site a gradient or an asymmetry that the structure's symmetry forbids. Where it makes a site's atoms differ, the largest is given. An NQR line leaves out the hyperfine field of that order, which would split it.", "The remaining notes are on the crystal's structure and ground state.", "r²SCAN puts the magnetic metals Cr, Fe and Co too low in energy beside many of their compounds, so one that has been made can seem unstable, most of all where that element is among its competing phases.", "r²SCAN can give a metal moments that are too large, or that the real one lacks, and can choose the wrong order."], "caution": "Some of these results are doubtful; see the notes after them.", "values": {"sites": {"Zr": {"Vzz_1e21_V_per_m2": 3.02, "asymmetry": 0.53, "Vzz_axis": "at right angles to c", "isotope": "91Zr", "quadrupole_coupling_size_MHz": 12.9, "highest_NQR_line_MHz": 3.68}, "Fe": {"Vzz_1e21_V_per_m2": 0.39, "asymmetry": 0.0}}}, "structure": {"cell": {"a": 7.883, "c": 3.303}, "sites": [["Zr", "8h", 0.2292, 0.4178, 0], ["Fe", "2a", 0, 0, 0]], "relaxed_in": "r²SCAN", "starting_structure": "a calculated one from the Alexandria database"}, "ground_state": {"method": "r²SCAN", "program": "dft", "energy_above_hull_meV_per_atom": 85, "magnetic_order": "antiferromagnetic"}, "notes_on_the_results": {"notes": ["At Fe, a coarser mesh of k-points may change the gradient by up to a quarter, or by 0.04 × 10²¹ V/m² where it is small."]}, "run_times": {"this_property": ["r²SCAN single point with electric field gradients, 2 runs (10 atoms, spin-polarised): 60 s (896 k-points) and 1.7 min (1,920 k-points) on 16 vCPUs (AMD EPYC)."]}}